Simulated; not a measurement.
{"formula": "C4H10N8NiS2", "space_group": "C2/c", "property": "orbital make-up of the electronic states", "method": {"name": "r²SCAN+rVV10, with Löwdin's projections of the states", "program": "our DFT code", "known_error": "In our tests on 61 crystals, our DFT code and VASP agreed within 0.05 eV on a centre and 1 point on a share nine times in ten, but another choice of orbitals often changes a share by 10 to 60% of itself, and typically moves a centre by 0.1 eV, or by 0.3 for an early metal's d and 0.7 for a metal's p."}, "notes": ["Our DFT code projects the states on free atoms' orbitals, made orthogonal by Löwdin's method, and our own script averages over energy, so counts and shares are approximate.", "A shell's centre is the mean energy of the middle 80% of its filled states, over all its element's atoms, and its marks are the means around their 10% and 90% points. Its count includes its share of the bonds, so a formally empty shell has one too.", "Energies are from the valence-band top, and states are counted down to −12 eV. A shell may have gaps between its marks, so its centre is a mean and needn't be a level. Weight in a distant band can pull a mark far out, and the centre too.", "The shares of the highest filled and the lowest empty state are means over any states that are degenerate with them. Those within 0.3 eV can differ, since a flatter band nearby can outweigh that state.", "The rest of the states lies in shells that aren't named, such as most elements' outer s, or in no orbital, as between the atoms. Most metals' empty p shells aren't projected on, so their neighbours' counts and shares take in part of that weight.", "The remaining notes are on the crystal's structure and ground state.", "In a crystal of molecules, the gap in r²SCAN+rVV10 was typically 35 to 45% narrower than by G₀W₀ in our tests."], "caution": "Some of these results are doubtful; see the notes after them.", "values": {"filled_shells": {"Ni 3d": {"electrons_per_atom": 8.5, "centre_eV": -1.21, "lower_mark_eV": -4.7, "upper_mark_eV": -0.1}, "C 2p": {"electrons_per_atom": 1.7, "centre_eV": -6.9, "lower_mark_eV": -9.9, "upper_mark_eV": -4.0}, "N 2p": {"electrons_per_atom": 3.8, "centre_eV": -6.03, "lower_mark_eV": -10.3, "upper_mark_eV": -2.1}, "H 1s": {"electrons_per_atom": 0.5, "centre_eV": -8.67, "lower_mark_eV": -11.1, "upper_mark_eV": -5.3}, "S 3p": {"electrons_per_atom": 4.5, "centre_eV": -2.08, "lower_mark_eV": -5.9, "upper_mark_eV": -0.9}}, "shares_within_0.3_eV_of_the_valence_band_top_percent": {"Ni 3d": 76, "N 2p": 14, "S 3p": 4, "C 2p": 2, "the rest": 5}, "shares_within_0.3_eV_of_the_conduction_band_bottom_percent": {"Ni 3d": 53, "N 2p": 23, "S 3p": 4, "C 2p": 3, "H 1s": 2, "the rest": 15}, "shares_of_the_highest_filled_state_percent": {"Ni 3d": 63, "N 2p": 28, "S 3p": 5, "C 2p": 3, "the rest": 1}, "shares_of_the_lowest_empty_state_percent": {"Ni 3d": 52, "N 2p": 21, "S 3p": 4, "C 2p": 3, "H 1s": 3, "the rest": 16}}, "structure": {"cell": {"a": 14.638, "b": 7.884, "c": 8.935, "beta": 113}, "sites": [["Ni", "4e", 0, 0.1008, 0.25], ["C", "8f", 0.1114, 0.2575, 0.0862], ["C", "8f", 0.1384, 0.047, 0.6351], ["N", "8f", 0.0522, 0.2686, 0.1632], ["N", "8f", 0.07, 0.0658, 0.693], ["N", "8f", 0.1602, 0.1081, 0.0892], ["N", "8f", 0.1901, 0.1769, 0.6085], ["H", "8f", 0.0172, 0.3833, 0.1439], ["H", "8f", 0.0661, 0.1876, 0.7283], ["H", "8f", 0.1771, 0.2966, 0.6361], ["H", "8f", 0.2118, 0.111, 0.0381], ["H", "8f", 0.2569, 0.1539, 0.6044], ["S", "8f", 0.1317, 0.4215, 0.9752]], "relaxed_in": "r²SCAN+rVV10", "starting_structure": "a measured one from the Crystallography Open Database"}, "ground_state": {"method": "r²SCAN+rVV10", "program": "our DFT code", "energy_above_hull_meV_per_atom": 55, "magnetic_order": "none"}, "notes_on_the_results": {"notes": ["What a shell has below the lowest energy that is counted, as in the 2s bands of N, O and F, is left out, so its count can be short. That limit may run through a band here, so the marks and centres of N 2p and H 1s may depend on it."]}, "run_times": {"this_property": ["Our DFT code, r²SCAN+rVV10 single point with density of states (50 atoms, 48 k-points, 567-point k-mesh for the density of states): 2.2 min on 16 vCPUs (Intel Xeon)."]}}